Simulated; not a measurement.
{"material": "amorphous La₂O₃", "defect": "electrons trapped by the film itself, singly and as a closed-shell pair", "method": "These results are calculated by density functional theory, in the hybrid HSE06 unless a key names another functional. The film is modelled by 6 periodic cells, with no surface, which were chosen from 9 for a low energy and a wide gap. First the learned potential PET-MAD-S 1.6 quenched them from the melt at about 400 K/ps, with springs to keep hot anions from pairing. r²SCAN then aged each by keeping whichever of over 100 local disturbances lowered it, and r²SCAN+rVV10 relaxed it to zero stress. Plain r²SCAN then relaxed its atoms once more. Each site is one cell, with the deepest trap that was found in it at each charge. A pair can lie elsewhere than a single carrier, or switch several bonds, so U needn't be one trap's. Our plane-wave PAW DFT code relaxed each charge at fixed volume and spin, first in r²SCAN (500 eV) from distorted starts and from the neighbouring charges' structures, and then in HSE06 (450 eV) from the best of those, at Γ. Spin–orbit coupling and zero-point motion are left out. Charged cells have Kumagai and Oba's correction, and vertical levels that of Gake et al., both in our own code, with the film's dielectric constants from perturbation theory in r²SCAN, at Γ in one to three of its cells.", "known_error": "In our tests, mostly on vacancies, H and main-group guests in oxides and nitrides, a site's thermodynamic level in HSE06 moved by 0.05 eV in VASP at the same structures (root mean square), by 0.2 in a cell four times as large, and by 0.2 with 60% more starts, which moved a mean of six sites by 0.1. Most hardly moved, and a few by 1 eV or more. Those starts moved HSE06's vertical levels by 0.4 eV, and formation energies in both HSE06 and r²SCAN by 0.2, apart from two sites in Si₃N₄. Where we compared them, HSE06's gaps of such cells lay from about 1.5 eV under measured ones (SiO₂ and AlN) to about 1 over (Nb₂O₅), so whether a level near an edge is in a real film's gap isn't settled.", "check_against_measurements": "In HSE06, eleven vertical levels in amorphous oxides were 0.9 eV from measured absorption, photoemission and detrapping energies (root mean square), which misses our bar of 0.6, though an absorption also has the attraction that these leave out. The error in a change was 1.2 eV, against 2.1 for predicting none. HSE06's thermodynamic levels in two silicate glasses failed against redox potentials in melts: under 80% of pairs were in order, and changes were worse than predicting none. A melt compensates each charge and these cells don't, and the errors follow the defect's charge, by about 1 eV for each unit.", "definitions": "A level is the Fermi level at which two relaxed charges are equal in energy, whatever barrier lies between them. A vertical level keeps the atoms of its first charge, and has no attraction between electron and hole. Each method's edges are its own highest filled and lowest empty levels of the same cell with nothing added. They can be tail states, and they and the film's own traps can lie on the miscoordinated atoms that a fast quench leaves. U is the level at which a charge gains an electron less that at which it loses one. A carrier counts as spread if under about half of it lies in a sphere of 15 atoms' volume. So small a cell can't hold a shallow, hydrogen-like state. A state with no unpaired electron is spin-restricted. Each method has its own state of each charge, which is the lowest that it found, except that one with a spread carrier has to be 0.7 eV lower to count. Charges that weren't tried can be lower, as the film itself can trap further carriers. A bond is any contact within 0.45 Å of the covalent radii's sum that no third atom bridges at over 80°. An atom's spin or share is that in its Voronoi cell.", "charges_tried": ["0", "−1", "−2"], "site": "5 of 6", "the_host_cells_atoms_by_number_of_bonds_in_r2scan": {"La": {"5": 8, "6": 17, "7": 15, "8": 2}, "O": {"3": 3, "4": 47, "5": 12, "6": 1}}, "structure_before_relaxing_made_from_the_r2scan_host": {"lattice_angstrom": [[12.421, 0.421, 0.186], [0.425, 12.312, 0.241], [0.185, 0.238, 12.143]], "positions_angstrom": {"La1": [4.16, 7.69, 5.84], "La2": [9.65, 11.9, 9.86], "La3": [10.95, 7.91, 4.19], "La4": [7.41, 8.99, 4.88], "La5": [1.46, 9.87, 4.12], "La6": [0.98, 8.54, 7.6], "La7": [1.62, 6.64, 2.17], "La8": [3.49, 9.17, 10.96], "La9": [10.35, 8.55, 9.67], "La10": [2.48, 11.75, 0.96], "La11": [3.89, 10.97, 7.68], "La12": [0.43, 1.17, 6.45], "La13": [2.88, 1.97, 9.9], "La14": [11.09, 0.85, 3.43], "La15": [5.96, 11.67, 10.76], "La16": [8.38, 11.49, 2.75], "La17": [4.83, 6.02, 12.04], "La18": [8.47, 5.75, 6.68], "La19": [6.52, 2.39, 9.13], "La20": [6.88, 8.6, 8.55], "La21": [10.77, 6.17, 0.32], "La22": [4.8, 8.68, 2.32], "La23": [4.47, 5.54, 8.35], "La24": [11.04, 4.44, 4.1], "La25": [4.81, 12.5, 3.65], "La26": [1.34, 4.95, 6.2], "La27": [11.62, 10.38, 1.04], "La28": [1.58, 5.58, 10.2], "La29": [1.01, 11.6, 9.94], "La30": [7.2, 2.44, 3.92], "La31": [7.65, 8.65, 12.23], "La32": [7.83, 6.08, 2.73], "La33": [10.48, 10.85, 6.29], "La34": [9.29, 2.31, 6.63], "La35": [1.57, 3.12, 1.08], "La36": [8.09, 5.39, 10.48], "La37": [11.13, 4.41, 8.86], "La38": [4.08, 2.4, 6.28], "La39": [5.24, 2.47, 0.69], "La40": [7.07, 12.0, 6.69], "La41": [11.02, 2.14, 12.18], "La42": [4.62, 4.96, 3.65], "O43": [3.0, 7.71, 3.79], "O44": [6.21, 4.19, 10.94], "O45": [0.93, 1.55, 11.61], "O46": [8.65, 6.51, 12.48], "O47": [6.22, 6.57, 7.38], "O48": [10.91, 5.13, 6.61], "O49": [0.17, 11.58, 5.33], "O50": [8.94, 6.93, 8.77], "O51": [10.26, 6.12, 2.58], "O52": [5.58, 9.43, 6.55], "O53": [8.47, 3.92, 8.38], "O54": [4.4, 3.28, 8.46], "O55": [2.92, 3.92, 11.28], "O56": [3.86, 4.99, 5.91], "O57": [12.84, 6.0, 4.26], "O58": [6.54, 7.21, 10.6], "O59": [2.16, 9.82, 9.03], "O60": [6.74, 2.1, 6.32], "O61": [6.37, 0.97, 2.03], "O62": [1.81, 2.81, 5.64], "O63": [5.86, 7.16, 4.21], "O64": [1.36, 10.24, 11.85], "O65": [5.23, 9.75, 0.22], "O66": [5.13, 9.86, 9.39], "O67": [8.86, 0.67, 4.42], "O68": [4.46, 12.48, 5.9], "O69": [12.52, 8.84, 2.68], "O70": [11.47, 10.37, 8.65], "O71": [3.43, 11.86, 10.85], "O72": [0.65, 5.27, 0.39], "O73": [5.96, 6.87, 1.39], "O74": [3.56, 6.82, 10.21], "O75": [2.58, 9.47, 6.21], "O76": [9.76, 10.01, 4.17], "O77": [1.96, 0.55, 8.1], "O78": [4.83, 2.62, 4.08], "O79": [1.05, 4.01, 8.54], "O80": [11.15, 2.11, 8.19], "O81": [6.52, 4.14, 2.39], "O82": [6.75, 11.35, 4.43], "O83": [8.04, 13.15, 10.68], "O84": [10.39, 4.28, 11.19], "O85": [0.61, 11.32, 2.32], "O86": [4.95, 1.61, 10.93], "O87": [12.11, 9.07, 5.85], "O88": [11.63, 2.87, 2.13], "O89": [8.2, 9.97, 10.22], "O90": [8.64, 4.17, 4.69], "O91": [7.45, 9.22, 2.36], "O92": [10.29, 12.47, 1.75], "O93": [10.29, 8.6, -0.15], "O94": [3.28, 4.7, 1.86], "O95": [2.38, 6.64, 7.57], "O96": [11.16, 2.42, 5.19], "O97": [3.21, 1.4, 1.52], "O98": [11.44, 12.35, 11.29], "O99": [5.79, 12.6, 8.54], "O100": [9.22, 12.53, 7.67], "O101": [3.27, 7.61, 0.82], "O102": [3.46, 10.71, 2.91], "O103": [8.82, 7.14, 4.86], "O104": [11.84, 6.82, 9.96], "O105": [8.43, 9.8, 6.94]}}, "gap_in_hse06_ev": 4.7, "gap_in_r2scan_ev": 3.69, "levels": [{"charges": "0/−1", "above_valence_edge_in_hse06_ev": 3.88, "below_conduction_edge_in_hse06_ev": 0.81, "above_valence_edge_in_r2scan_ev": 3.26}, {"charges": "−1/−2", "above_valence_edge_in_hse06_ev": 4.35, "below_conduction_edge_in_hse06_ev": 0.35, "above_valence_edge_in_r2scan_ev": 3.6}, {"charges": "0/−2", "above_valence_edge_in_hse06_ev": 4.12, "below_conduction_edge_in_hse06_ev": 0.58, "above_valence_edge_in_r2scan_ev": 3.43}], "vertical_levels": [{"from_charge": "−1", "to_charge": "0", "above_valence_edge_in_hse06_ev": 2.86, "below_conduction_edge_in_hse06_ev": 1.84}, {"from_charge": "−1", "to_charge": "−2", "above_valence_edge_in_hse06_ev": 4.82, "below_conduction_edge_in_hse06_ev": -0.12, "notes_on_hse06": ["Here it lies within the conduction band."]}, {"from_charge": "−2", "to_charge": "−1", "above_valence_edge_in_hse06_ev": 3.77, "below_conduction_edge_in_hse06_ev": 0.93}], "u_by_charge_in_hse06_ev": {"−1": 0.47}, "gained_by_the_glass_itself_in_hse06_ev": 0.15, "gained_by_the_glass_itself_in_r2scan_ev": 0.14, "states_in_hse06": [{"charge": "0", "unpaired_electrons": 0, "lowest_of_the_charges_tried_at_fermi_levels": "below 3.88 eV", "unpaired_electrons_tried_in_either_method": [0], "starts": {"HSE06": 1, "r²SCAN": 8}, "largest_force_ev_per_angstrom": 0.012, "relaxed_positions_of_atoms_that_moved_over_0.15_angstrom": {"La1": [4.33, 7.73, 5.82], "La2": [9.27, 11.91, 10.1], "La3": [10.88, 7.98, 4.06], "La4": [7.48, 9.12, 4.74], "La6": [1.12, 8.4, 7.53], "La8": [3.33, 9.07, 10.95], "La9": [10.63, 8.44, 9.56], "La14": [10.9, 0.86, 3.33], "La15": [5.72, 11.63, 11.08], "La16": [8.17, 11.67, 2.22], "La17": [5.35, 6.32, 12.11], "La19": [6.62, 2.42, 9.38], "La21": [10.76, 6.01, 0.51], "La22": [4.64, 8.85, 2.36], "La23": [4.57, 5.4, 8.36], "La26": [1.54, 4.99, 6.18], "La28": [1.8, 5.56, 10.4], "La31": [8.15, 8.72, 12.1], "La33": [10.73, 10.91, 6.58], "La34": [9.36, 2.44, 6.93], "La35": [1.33, 2.96, 1.1], "La36": [8.27, 5.32, 10.43], "La37": [11.47, 4.6, 8.81], "La39": [4.89, 2.64, 0.74], "La40": [7.31, 12.07, 6.83], "La41": [10.7, 2.02, 11.81], "O44": [6.19, 4.35, 10.93], "O45": [0.75, 1.51, 11.53], "O46": [8.65, 6.3, 12.58], "O48": [10.76, 4.91, 6.63], "O50": [9.18, 6.81, 8.73], "O52": [5.72, 9.47, 6.62], "O53": [8.26, 4.03, 8.37], "O54": [4.52, 3.07, 8.43], "O55": [2.89, 3.72, 11.39], "O56": [3.91, 4.8, 5.98], "O58": [6.82, 7.35, 10.64], "O60": [6.94, 2.04, 6.35], "O61": [6.14, 1.12, 2.05], "O65": [4.25, 10.13, 0.43], "O66": [5.13, 9.86, 9.55], "O67": [8.51, 0.52, 4.08], "O68": [5.01, 12.38, 6.01], "O70": [11.71, 10.33, 8.6], "O71": [3.23, 12.01, 10.67], "O73": [6.34, 7.6, 1.37], "O74": [3.8, 6.68, 10.25], "O76": [9.35, 9.59, 3.04], "O77": [2.23, 0.62, 7.72], "O79": [1.42, 4.02, 8.63], "O80": [11.43, 2.31, 8.24], "O81": [6.25, 4.38, 2.25], "O82": [6.26, 10.58, 3.33], "O83": [9.08, 14.09, 10.81], "O84": [10.56, 4.53, 11.01], "O85": [0.43, 11.24, 2.29], "O88": [11.53, 2.93, 2.27], "O89": [8.63, 9.59, 9.87], "O90": [8.51, 4.3, 4.57], "O91": [7.68, 10.87, 0.02], "O92": [10.25, 12.57, 1.57], "O93": [10.42, 8.28, -0.23], "O94": [3.08, 4.48, 2.04], "O95": [2.74, 6.72, 7.4], "O96": [10.93, 2.31, 5.22], "O97": [3.07, 1.3, 1.56], "O98": [11.35, 12.11, 11.18], "O99": [6.95, 12.38, 9.11], "O100": [9.53, 12.55, 7.76], "O101": [3.38, 7.42, 0.82], "O102": [3.23, 10.79, 3.05], "O104": [12.45, 6.99, 9.29], "O105": [8.59, 10.03, 6.55]}}, {"charge": "−1", "unpaired_electrons": 1, "carriers": "bound", "lowest_of_the_charges_tried_at_fermi_levels": "above 3.88 eV and below 4.35 eV", "correction_included_in_hse06_ev": 0.07, "atoms_with_most_spin": [{"atom": "La28", "spin": 0.21, "bonds": "O at 2.31, O at 2.35, O at 2.37, O at 2.40, O at 2.45 Å"}, {"atom": "La9", "spin": 0.16, "bonds": "O at 2.30, O at 2.32, O at 2.37, O at 2.39, O at 2.58 Å"}, {"atom": "La6", "spin": 0.14, "bonds": "O at 2.27, O at 2.33, O at 2.33, O at 2.36, O at 2.46 Å"}], "other_minima": [{"uncorrected_energy_over_this_in_hse06_ev": 0.39, "unpaired_electrons": 1}, {"uncorrected_energy_over_this_in_hse06_ev": 0.53, "unpaired_electrons": 1}], "unpaired_electrons_tried_in_either_method": [1], "starts": {"HSE06": 6, "r²SCAN": 27}, "largest_force_ev_per_angstrom": 0.046, "relaxed_positions_of_atoms_that_moved_over_0.15_angstrom": {"La1": [4.04, 7.73, 5.73], "La2": [9.67, 11.5, 9.98], "La8": [3.3, 9.12, 10.82], "La9": [10.58, 8.14, 10.02], "La10": [2.71, 11.65, 0.91], "La12": [0.68, 1.04, 6.23], "La13": [3.01, 2.14, 9.95], "La15": [5.87, 11.63, 10.64], "La17": [4.97, 6.05, 11.94], "La18": [8.6, 5.73, 6.78], "La21": [10.79, 5.3, 0.53], "La23": [4.42, 5.57, 8.21], "La27": [11.72, 10.45, 0.92], "La28": [1.59, 5.63, 10.38], "La29": [1.15, 11.97, 9.91], "La30": [7.23, 2.42, 4.11], "La31": [7.85, 8.69, 12.2], "La32": [7.7, 6.09, 2.97], "La33": [10.48, 10.65, 6.35], "La34": [9.52, 2.18, 6.72], "La36": [8.21, 5.41, 10.38], "La37": [11.33, 4.15, 8.95], "La38": [3.92, 2.31, 6.43], "La40": [7.28, 12.02, 6.86], "La41": [11.02, 1.96, 12.22], "La42": [4.52, 4.79, 3.78], "O44": [6.42, 4.18, 11.12], "O45": [0.92, 1.68, 11.53], "O46": [9.27, 6.89, 11.86], "O47": [6.35, 6.43, 7.46], "O48": [11.1, 5.05, 6.76], "O49": [0.06, 11.48, 5.26], "O51": [10.04, 6.02, 2.62], "O53": [8.71, 3.89, 8.42], "O54": [4.55, 3.32, 8.49], "O55": [3.09, 4.0, 11.45], "O59": [2.08, 10.15, 8.86], "O60": [7.04, 2.06, 6.52], "O61": [6.45, 1.03, 2.14], "O64": [1.48, 10.42, 11.78], "O65": [4.65, 10.03, 0.23], "O66": [4.98, 9.81, 9.34], "O68": [3.65, 12.58, 5.72], "O70": [11.22, 9.93, 8.57], "O71": [3.41, 12.13, 10.74], "O72": [0.64, 5.14, 0.5], "O73": [6.23, 6.92, 1.28], "O76": [9.62, 9.94, 4.21], "O77": [2.12, 0.88, 8.04], "O78": [4.88, 2.51, 4.34], "O79": [1.24, 4.16, 8.64], "O80": [11.5, 1.95, 8.14], "O81": [6.49, 4.15, 2.6], "O82": [6.73, 11.5, 4.65], "O83": [8.02, 12.95, 10.4], "O84": [10.14, 3.86, 11.26], "O85": [0.72, 11.45, 2.27], "O86": [5.12, 1.64, 10.93], "O88": [11.52, 3.07, 2.07], "O89": [7.77, 10.02, 10.24], "O90": [8.71, 4.15, 4.84], "O91": [7.25, 9.44, 2.31], "O93": [9.98, 9.44, -0.37], "O94": [3.13, 4.67, 2.08], "O95": [2.37, 6.81, 7.38], "O99": [5.64, 12.63, 8.36], "O100": [9.48, 12.37, 7.71], "O101": [3.31, 7.48, 0.71], "O104": [11.68, 6.14, 10.35], "O105": [8.28, 9.82, 6.93]}}, {"charge": "−2", "unpaired_electrons": 0, "carriers": "bound", "lowest_of_the_charges_tried_at_fermi_levels": "above 4.35 eV", "correction_included_in_hse06_ev": 0.27, "trapped_pairs": [{"what": "a pair of electrons", "mainly_on": [{"atom": "La28", "share": 0.18, "bonds": "O at 2.32, O at 2.34, O at 2.38, O at 2.40, O at 2.60 Å"}, {"atom": "La9", "share": 0.14, "bonds": "O at 2.33, O at 2.36, O at 2.38, O at 2.40, O at 2.58 Å"}, {"atom": "La6", "share": 0.11, "bonds": "O at 2.27, O at 2.35, O at 2.36, O at 2.37, O at 2.47 Å"}]}], "unpaired_electrons_tried_in_either_method": [0], "starts": {"HSE06": 1, "r²SCAN": 36}, "largest_force_ev_per_angstrom": 0.015, "relaxed_positions_of_atoms_that_moved_over_0.15_angstrom": {"La1": [4.02, 7.76, 5.71], "La2": [9.67, 11.48, 9.98], "La8": [3.24, 9.09, 10.81], "La9": [10.65, 8.12, 10.07], "La10": [2.74, 11.65, 0.91], "La12": [0.68, 1.03, 6.22], "La13": [3.03, 2.19, 9.99], "La15": [5.84, 11.62, 10.62], "La17": [5.0, 6.05, 11.91], "La18": [8.62, 5.74, 6.79], "La19": [6.67, 2.41, 9.15], "La21": [10.79, 5.27, 0.56], "La22": [4.78, 8.67, 2.16], "La23": [4.41, 5.59, 8.19], "La26": [1.22, 5.06, 6.24], "La27": [11.76, 10.41, 0.88], "La28": [1.56, 5.63, 10.44], "La29": [1.16, 12.03, 9.91], "La30": [7.23, 2.43, 4.12], "La31": [7.86, 8.69, 12.2], "La32": [7.69, 6.07, 2.98], "La33": [10.48, 10.62, 6.37], "La34": [9.53, 2.18, 6.74], "La35": [1.66, 3.03, 1.2], "La36": [8.25, 5.41, 10.39], "La37": [11.36, 4.13, 8.96], "La38": [3.87, 2.32, 6.46], "La40": [7.31, 12.03, 6.86], "La41": [11.03, 1.94, 12.23], "La42": [4.51, 4.79, 3.8], "O43": [2.95, 7.81, 3.66], "O44": [6.46, 4.17, 11.1], "O45": [0.93, 1.72, 11.51], "O46": [9.29, 6.89, 11.88], "O47": [6.37, 6.43, 7.46], "O48": [11.1, 5.0, 6.76], "O49": [0.05, 11.46, 5.26], "O51": [10.04, 6.0, 2.64], "O53": [8.74, 3.88, 8.44], "O54": [4.56, 3.33, 8.5], "O55": [3.23, 4.0, 11.58], "O57": [12.67, 6.1, 4.26], "O59": [2.07, 10.22, 8.83], "O60": [7.08, 2.06, 6.55], "O61": [6.46, 1.03, 2.15], "O62": [1.73, 2.96, 5.64], "O64": [1.51, 10.49, 11.78], "O65": [4.61, 10.04, 0.22], "O66": [4.95, 9.79, 9.34], "O68": [3.6, 12.59, 5.7], "O70": [11.19, 9.92, 8.58], "O71": [3.43, 12.2, 10.74], "O72": [0.63, 5.06, 0.54], "O73": [6.24, 6.91, 1.28], "O74": [3.66, 6.74, 10.11], "O76": [9.6, 9.94, 4.23], "O77": [2.16, 0.96, 8.04], "O78": [4.88, 2.5, 4.38], "O79": [1.26, 4.21, 8.63], "O80": [11.54, 1.92, 8.17], "O81": [6.46, 4.14, 2.59], "O82": [6.73, 11.5, 4.66], "O83": [8.01, 12.94, 10.36], "O84": [10.11, 3.82, 11.3], "O85": [0.74, 11.47, 2.27], "O86": [5.14, 1.64, 10.92], "O88": [11.52, 3.03, 2.1], "O89": [7.74, 10.03, 10.25], "O90": [8.7, 4.16, 4.84], "O91": [7.23, 9.46, 2.31], "O92": [10.32, 12.32, 1.77], "O93": [9.95, 9.47, -0.38], "O94": [3.0, 4.67, 2.24], "O95": [2.41, 6.85, 7.32], "O97": [3.37, 1.37, 1.56], "O99": [5.64, 12.61, 8.34], "O100": [9.51, 12.37, 7.7], "O101": [3.33, 7.45, 0.71], "O104": [11.65, 6.04, 10.4], "O105": [8.27, 9.82, 6.94]}}]}